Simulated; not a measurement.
{"step": "Zr(N(CH3)2)2(Cp)* → Zr(N(CH3)2)(Cp)* + N(CH3)2*", "abbreviations": {"Cp": "cyclopentadienyl, C5H5"}, "face": "ZrSi₂(021)", "about": "Part of a network of reactions for the thermal atomic layer deposition of ZrSi2 on itself. The slab was cut from the crystal at rev-vdW-DF2's lattice (a = 3.698, b = 14.789, c = 3.674 Å), and is 8.9 Å thick, with its lowest 56% of atoms held and Si outermost. In rev-vdW-DF2 it had the lowest surface energy, by only 2.8%, of 36 endings of 9 low-index faces that aren't polar, each in its smallest cell, at chemical potentials midway between those of the film's equilibria with its two neighbouring solids. In rev-vdW-DF2's tests of this slab with Cl, CO and an adatom, a finer k-mesh than the energies' moved an energy of adsorption by up to 0.02 eV (1.3%), a wider cell (where the site was the same) by 0.03 eV (2.3%), and more held layers by 0.10 eV (7.1%), where the percentages are of those energies' mean size. By rev-vdW-DF2's static energies this ending would take up more Si even at the film's Si-poor limit, so a lone fragment here binds to a face that would probably be partly covered.", "method": "Plane-wave PAW DFT in our DFT code. rev-vdW-DF2 made the structures and vibrations, from starts that learned potentials proposed, and r²SCAN+rVV10, optB88-vdW and RPBE are single points on those structures. optB88-vdW is close kin to rev-vdW-DF2, so their agreement shows little, and RPBE has no dispersion, so it binds large fragments too weakly. A star marks what is adsorbed. Each fragment is alone in its cell on a clean face, where a film that grows is crowded and rough. Energies are electronic, with no zero-point energy unless they say so. The slab is Zr30Si60, with its lowest 50 atoms held, in a cell of 1.53 nm² by 27.5 Å, with a dipole correction. Its k-mesh is 2×2 shifted for structures and 2×2 shifted for energies, which are extrapolated from a Gaussian smearing of 0.2 eV. Each energy had a search for lower electronic states. rev-vdW-DF2's also tested for a magnet, and the other methods have spin only where it found one. Wavenumbers are with the slab held still, so by the reduced mass the stretch of a bond to one of its atoms is too low, by up to about half where that atom is much the lighter. Reactants and products are each at their lowest found, and apart, from runs that aren't among those timed here. Atoms count as bonded within 1.22 times the sum of their covalent radii plus 0.1 Å, and hollows of different stacking aren't told apart.", "search": "The learned potential PET-MAD began 18 scans and 40 guesses with the bonds half made, and refined the lowest, which it also tried at 24 other places. Another learned potential climbed from 32 copies of the lowest tops. A second search began from a low pose of Zr(N(CH3)2)2(Cp)* that DFT had relaxed, and DFT also tried pulling that apart. DFT tried 2 of the lowest paths, and a lower one may exist. Moves between sites and conformers are taken to be faster than the step. One calculator jumped between all these structures, which is the likely cause of any warning on its trajectory's energy.", "known_errors": ["Against 15 barriers of small molecules on Ru, Rh, Ir and NiAl, derived from measurements (three are those of functionals that match molecular beams, one of them RPBE), the mean absolute error was 0.41 eV (46% of the mean size) in rev-vdW-DF2, 0.50 (55%) in r²SCAN+rVV10, 0.35 (39%) in optB88-vdW and 0.16 (18%) in RPBE. On average rev-vdW-DF2 put the 7 from the gas 0.56 eV (77%) too low, the 5 splittings on the surface 0.29 eV (31%) too low and the 3 recombinations 0.28 eV (22%) too high. In rev-vdW-DF2, 29 differences between them of over 0.2 eV (0.87 on average) were 58% off, and 86% had the right sign. So rev-vdW-DF2 missed our pass mark (0.2 eV and 25%, with differences under 50% off and 85% right in sign). RPBE met it. Trends between faces are barely tested. No measured case had a halogen, a precursor or a large ligand, or was on Mo or a silicide.", "In all 26 whole reactions that were checked against tabulated enthalpies (of metal halides, carbonyls and RuO₄), all four methods put the way from the gaseous precursor to the film too far uphill, by a mean 1.6 to 1.9 eV a molecule (47% to 57% of the mean size). Their spread doesn't show this error, and how it's shared among the steps is unknown.", "A random 162 steps were searched again on PET-MAD alone, about three times as hard and from another seed. In rev-vdW-DF2 its top was over 0.1 eV lower (about 14% of a typical barrier) in 24, and that much higher in 11. Only 10 of the lower ones were converged saddles that lead to the products, and those were at most 0.5 eV lower.", "As a test of the program alone, VASP made r²SCAN+rVV10 single points on the same structures for 1099 steps of smaller fragments without spin. Its barriers differed from our DFT code's by a mean 0.004 eV (0.6% of their mean size), and by at most 0.03."], "outcome": "The top is a saddle that was converged on DFT's forces, with a negative curvature along its mode. DFT relaxations from its two sides gave the structures before and after it. Those could stop at 0.05 eV/Å, so either may be a shelf and no true minimum.", "top_above_the_reactants_eV": {"rev-vdW-DF2": 0.3, "r²SCAN+rVV10": 0.22, "optB88-vdW": 0.32, "RPBE": -0.01, "range": "0.33 eV, 155% of their mean size (0.10 eV without RPBE)"}, "reaction_energy_eV": {"rev-vdW-DF2": -0.84, "r²SCAN+rVV10": -0.92, "optB88-vdW": -0.74, "RPBE": -0.95, "range": "0.21 eV, 24% of their mean size (0.18 eV without RPBE)", "signs": "agree"}, "rates": {"about": "By transition-state theory, at kT/h over the highest in free energy of the top and the two sides, with no tunnelling, diffusion or count of equivalent paths. Where two fragments meet, a constant is per site, and is to be multiplied by both coverages. The adsorbate's atoms vibrate harmonically on a rigid slab, with imaginary modes and those under 50 cm⁻¹ raised to that, which understates the entropy of what is loosely bound.", "°C": [200, 300, 400], "forward": {"rev-vdW-DF2_zero_point_change_to_the_top_eV": 0.0, "rev-vdW-DF2_prefactor_over_the_top_at_300_°C_per_s": "1.2e+13", "log10_rate_constant_per_s": {"rev-vdW-DF2": [9.8, 10.4, 10.8], "r²SCAN+rVV10": [10.7, 11.2, 11.5], "optB88-vdW": [9.6, 10.2, 10.7], "RPBE": [13.0, 13.1, 13.1], "range": [3.4, 2.9, 2.4], "range_without_RPBE": [1.1, 1.0, 0.8]}}, "backward": {"rev-vdW-DF2_zero_point_change_to_the_top_eV": 0.0, "rev-vdW-DF2_prefactor_over_the_top_at_300_°C_per_s": "4.5e+12", "log10_rate_constant_per_s": {"rev-vdW-DF2": [0.5, 2.7, 4.2], "r²SCAN+rVV10": [0.5, 2.6, 4.1], "optB88-vdW": [1.3, 3.3, 4.7], "RPBE": [2.5, 4.3, 5.6], "range": [2.0, 1.7, 1.5], "range_without_RPBE": [0.8, 0.7, 0.6]}}}, "in_rev-vdW-DF2": {"apart": {"Zr(N(CH3)2)2(Cp)*": "Zr to 2 Si and 2 Zr; N to 1 Zr (×2)", "Zr(N(CH3)2)(Cp)*": "Zr to 3 Si and 3 Zr; N to 1 Zr", "N(CH3)2*": "N to 1 Si and 1 Zr"}, "along_the_path": {"before": {"eV_against_the_top_on_the_structures_mesh": -0.03, "parting_Zr1–N15_Å": 2.56, "bonded": "Zr to 3 Si and 2 Zr; N to 1 Si (×2)"}, "top": {"eV_against_the_top_on_the_structures_mesh": 0.0, "parting_Zr1–N15_Å": 2.9, "bonded": "Zr to 3 Si and 2 Zr; N to 1 Si (×2)"}, "after": {"eV_against_the_top_on_the_structures_mesh": -0.34, "parting_Zr1–N15_Å": 3.94, "bonded": "Zr to 4 Si and 2 Zr; N to 1 Si (×2)"}}, "at_the_top": {"bonds_to_the_slab_Å": {"Zr1–Si(s)": [2.78, 2.92, 3.06], "Zr1–Zr(s)": [3.26, 3.53], "N6–Si(s)": [1.89], "N15–Si(s)": [1.81]}, "own_bonds_Å": {"Zr1–N6": 2.37, "C2–N6": 1.48, "N6–C7": 1.48, "C11–N15": 1.47, "N15–C16": 1.46, "Zr1–C20": 2.58, "Zr1–C22": 2.52, "C20–C22": 1.42, "Zr1–C24": 2.49, "C22–C24": 1.43, "Zr1–C26": 2.51, "C24–C26": 1.42, "Zr1–C28": 2.56, "C20–C28": 1.42, "C26–C28": 1.42}, "bader_charge_e": -0.34, "bader_charges_e": {"Zr1": 1.64, "C2": 0.3, "N6": -1.38, "C7": 0.26, "C11": 0.31, "N15": -1.37, "C16": 0.32, "C20": -0.13, "C22": -0.16, "C24": -0.16, "C26": -0.15, "C28": -0.15}, "work_function_eV": {"clean": 4.93, "with_it": 3.77}, "d_band_centre_of_the_bonded_atoms_when_clean_eV": 1.31, "largest_move_of_a_slab_atom_Å": 0.38, "wavenumbers_cm-1": "55i 52 73 76 83 103 115 134 145 151 173 206 217 233 247 264 268 271 278 288 291 296 311 364 409 479 516 589 593 776 782 801 824 832 869 875 899 909 999 1004 1014 1018 1054 1054 1065 1069 1101 1117 1120 1124 1127 1186 1207 1246 1357 1363 1378 1380 1397 1403 1408 1416 1422 1423 1425 1427 1436 1436 1444 1452 2861 2878 2882 2904 2922 2927 2940 2953 2978 3000 3017 3020 3116 3131 3143 3148 3161", "structure_Å": "Zr1 0.00 0.00 1.38; C2 -3.23 -0.57 2.26; H3 -3.02 -0.51 3.34; H4 -4.29 -0.30 2.10; H5 -3.08 -1.60 1.92; N6 -2.34 0.35 1.52; C7 -2.50 1.70 2.08; H8 -2.22 1.71 3.15; H9 -1.88 2.43 1.54; H10 -3.55 2.05 1.98; C11 2.99 2.17 2.62; H12 3.58 1.39 2.10; H13 2.90 1.91 3.69; H14 3.54 3.12 2.54; N15 1.67 2.30 2.00; C16 0.90 3.33 2.69; H17 0.75 3.05 3.75; H18 1.44 4.30 2.67; H19 -0.08 3.48 2.22; C20 1.08 -2.05 2.51; H21 1.51 -2.87 1.93; C22 1.79 -0.89 2.93; H23 2.83 -0.67 2.70; C24 0.89 -0.09 3.70; H25 1.13 0.84 4.21; C26 -0.36 -0.76 3.75; H27 -1.23 -0.42 4.29; C28 -0.25 -1.96 3.00; H29 -1.03 -2.70 2.83; Zr(s) -0.77 2.33 -1.16; Zr(s) 2.06 -0.19 -1.15; Si(s) -2.50 0.25 -0.37; Si(s) 0.13 -2.09 -0.45; Si(s) 1.58 2.15 0.19"}}, "notes": ["Whatever has over nine atoms other than H is in a wider cell than the rest. Each energy is taken against its own cell's clean slab."], "run_times": ["a search for a fragment's poses with the learned potential PET-MAD (119 atoms): 1,415 s on 16 vCPUs (Intel Xeon).", "a search for a step's saddles with the learned potential PET-MAD, 2 runs (119 atoms): 934 to 1,137 s each on 16 vCPUs (AMD EPYC).", "rev-vdW-DF2 search for a saddle and its ends in our DFT code, with the learned potential PET-MAD choosing the steps, 3 runs (119 atoms): 837 to 2,365 s each on 16 vCPUs (Intel Xeon).", "rev-vdW-DF2 relaxation of a slab in our DFT code (90 atoms): 52 s on 16 vCPUs (AMD EPYC).", "rev-vdW-DF2 single point on a slab in our DFT code, with a search for lower electronic states, 3 runs (90 to 119 atoms): 38 to 455 s each on 16 vCPUs (AMD EPYC, Intel Xeon).", "r²SCAN+rVV10 single point on a slab in our DFT code, with a search for lower electronic states, 2 runs (90 to 119 atoms): 129 to 332 s each on 16 vCPUs (AMD EPYC, Intel Xeon).", "optB88-vdW single point on a slab in our DFT code, with a search for lower electronic states, 2 runs (90 to 119 atoms): 42 to 51 s each on 16 vCPUs (AMD EPYC, Intel Xeon).", "RPBE single point on a slab in our DFT code, with a search for lower electronic states, 2 runs (90 to 119 atoms): 39 to 86 s each on 16 vCPUs (AMD EPYC, Intel Xeon).", "searches for saddles and their ends with a learned potential, and not DFT (119 atoms): 33 s on one shared H100.", "rev-vdW-DF2 force constants of an adsorbate by finite differences in our DFT code, 5 runs (119 atoms): 830 to 2,576 s each on 16 vCPUs (AMD EPYC, Intel Xeon)."]}